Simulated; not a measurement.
{"material": "MgAg on InGaAs₂(001)", "family": "metallic compounds on III–V and II–VI semiconductors", "design": {"semiconductor": "InGaAs2", "face": "(001)", "contact": "MgAg"}, "name": "MgAg on InGaAs₂(001)", "semiconductor": "InGaAs2", "semiconductor_face": "(001)", "contact": "MgAg", "contact_structure": "relaxed from COD 1509456", "contact_space_group": "Pm-3m", "spin": "none, so any magnetic order is left out", "terminating_element": null, "segregated_element": null, "method": "Periodic cells of alternating semiconductor and contact, each with two interfaces and its own orientation of the contact, which takes the strain. The learned potential PET-MAD chose each cell's endings and arrangement. Our DFT code then relaxed all but the semiconductor's middle in r²SCAN (PAW, 480 eV). A barrier joins r²SCAN's Fermi level to the bulk's HSE06 band edges through the electrostatic potential in that middle, with spin–orbit coupling in the valence edge. It and the interface energy are means of the cell's two interfaces. The interface energy is against the bulk semiconductor and the strained contact, whose strain energy is the learned potential's, at the chemical potentials given, which are in the middle of any range that is left free, and against the pure element for any added atoms. That with no reservoir has each cell at the potentials that favour it least, of those that the two crystals allow with the difference between the two mixed elements held as given. A relaxation has settled once its forces are under 0.12 eV/Å and the next step promises under 0.03 eV, or once they are under 0.35 eV/Å and two steps have gained under 0.03 eV.", "check_against_measurements": {"summary": "This method failed its comparison with measurements on such contacts. Against 47 published barriers of cleanly laid contacts on III–V crystals, nearly all pure metals and two on an antimony-covered face, it was 0.30 eV off (root mean square), and 0.19 eV too low on average. The difference between two contacts on one crystal was 0.22 eV off, which is worse than the 0.17 eV of predicting none, though the difference between two semiconductors under one metal did beat that. These compounds, the ordered alloys and interface energies are unchecked. So these values are this method's, and aren't known to be a real contact's.", "properties": {}}, "notes": ["arsenic's chemical potential is against its layers as r²SCAN relaxed them, which lie much further apart than in grey arsenic", "every interface is clean and at 0 K; the search lets the outer 3 to 4 Å of each crystal mix, which for a reactive metal can take up most or all of the contact, as that may be only 11 Å thick", "the search is short and can miss the lowest arrangement, and the barriers have no image lowering or band bending", "the k-mesh is shifted to leave out the zone's centre, so states at a band's very edge aren't sampled; a negative barrier means that the Fermi level lies in the band, and its size is rough", "VASP supplied the band edges' small steps from the k-mesh to the true extrema, and the spin–orbit shift", "the two mixed elements' chemical potentials differ as the energies of formation of InAs and GaAs do, or as nearly as the contact allows", "InGaAs₂ is an ordered crystal, which stands for the alloy with equal parts"], "caution": "Some of these results are doubtful; see the notes after them.", "electron_barrier_eV": -0.23, "hole_barrier_eV": 0.75, "hse06_band_gap_eV": 0.52, "interface_energy_J_per_m2": 0.35, "interface_energy_with_no_reservoir_J_per_m2": 0.71, "values_are": "means over the cells", "cells_without_a_result": 0, "barrier_standard_error_eV": 0.1, "barrier_standard_error_is": "from the 0.14 eV by which such a contact's cells usually scatter", "chemical_potentials_against_the_elements_eV": {"In": -0.36, "Ga": -0.49, "As": -0.36, "Mg": -0.21, "Ag": -0.21}, "cells": [{"contact_face": "(100)", "contact_strains_percent": [-0.6, -0.6], "area_angstrom2": 86.3, "formula": "Ag32As45Ga20In20Mg42", "electron_barrier_eV": -0.22, "hole_barrier_eV": 0.74, "interface_energy_J_per_m2": 0.34, "rough_electron_barriers_at_the_semiconductors_upper_and_lower_faces_from_the_field_in_its_middle_eV": [-0.07, -0.37], "k_mesh": [4, 4, 1], "largest_force_eV_per_angstrom": 0.074, "relaxation_settled": true, "thickest_mixed_layer_angstrom": 1.9, "contact_atoms": 74, "contact_atoms_over_3.6_angstrom_from_the_semiconductors": 50, "structure_from_the_learned_potential": {"lattice_angstrom": [[4.154, 8.308, 0.0], [-8.308, 4.154, 0.0], [1.625, -2.94, 41.059]], "species": ["Ag", "Ag", "Ag", "Ag", "Ag", "Ag", "Ag", "Ag", "Mg", "Mg", "Mg", "Mg", "Mg", "Mg", "Mg", "Mg", "As", "As", "As", "As", "As", "Mg", "In", "In", "In", "In", "In", "As", "As", "As", "As", "As", "Ga", "Ga", "Ga", "Ga", "Ga", "As", "As", "As", "As", "As", "In", "In", "In", "In", "In", "As", "As", "As", "As", "As", "Ga", "Ga", "Ga", "Ga", "Ga", "As", "As", "As", "As", "As", "In", "In", "In", "In", "In", "As", "As", "As", "As", "As", "Ga", "Ga", "Ga", "Ga", "Ga", "As", "As", "As", "As", "As", "In", "In", "In", "In", "In", "As", "As", "As", "As", "As", "Ga", "Ga", "Ga", "Ga", "Mg", "As", "As", "As", "Ga", "As", "As", "Mg", "Mg", "Mg", "Mg", "Mg", "Mg", "Mg", "Mg", "Ag", "Ag", "Ag", "Ag", "Ag", "Ag", "Ag", "Ag", "Mg", "Mg", "Mg", "Mg", "Mg", "Mg", "Mg", "Mg", "Ag", "Ag", "Ag", "Ag", "Ag", "Ag", "Ag", "Ag", "Mg", "Mg", "Mg", "Mg", "Mg", "Mg", "Mg", "Mg", "Ag", "Ag", "Ag", "Ag", "Ag", "Ag", "Ag", "Ag", "Mg", "Mg", "Mg", "Mg", "Mg", "Mg", "Mg", "Mg"], "cartesian_positions_angstrom": [[-7.81, 4.756, -15.623], [-0.49, 3.604, -15.624], [-4.653, 5.883, -15.56], [-3.642, 2.472, -15.558], [-1.53, 6.771, -15.478], [-2.621, 9.894, -15.474], [-5.685, 8.958, -15.486], [1.542, 7.718, -15.489], [-5.601, 3.678, -14.1], [-2.701, 4.68, -14.09], [-6.759, 6.605, -13.873], [-3.776, 7.872, -13.702], [-1.546, 1.756, -13.862], [-0.379, 8.788, -13.704], [-4.475, 11.172, -13.622], [0.344, 5.503, -13.624], [1.876, 8.16, -12.172], [-6.03, 8.477, -12.166], [-2.072, 8.311, -11.852], [-1.727, 4.101, -11.786], [-6.567, 4.215, -11.785], [-4.148, 4.156, -10.807], [-6.346, 6.498, -10.349], [-1.959, 1.82, -10.34], [2.081, 6.244, -10.298], [-2.233, 10.309, -10.236], [-1.914, 6.317, -10.233], [-4.164, 6.208, -8.779], [-4.14, 2.108, -8.774], [0.005, 2.082, -8.638], [0.073, 6.24, -8.611], [-4.218, 10.387, -8.612], [-4.15, 4.159, -7.315], [-4.169, 8.287, -7.3], [0.027, 0.01, -7.264], [-0.018, 4.154, -7.263], [0.021, 8.338, -7.298], [-6.206, 4.147, -5.933], [2.074, 4.134, -5.931], [2.089, 8.328, -5.932], [-2.094, 4.161, -5.933], [-2.074, 8.308, -5.959], [-2.077, 10.385, -4.323], [-6.231, 6.231, -4.323], [2.077, 6.231, -4.323], [-2.077, 2.077, -4.323], [-2.077, 6.231, -4.323], [-4.154, 2.077, -2.726], [-4.154, 6.231, -2.726], [-4.154, 10.385, -2.726], [0.0, 2.077, -2.726], [0.0, 6.231, -2.726], [-4.154, 4.154, -1.363], [-4.154, 8.308, -1.363], [0.0, 0.0, -1.363], [0.0, 4.154, -1.363], [0.0, 8.308, -1.363], [-6.231, 4.154, 0.0], [2.077, 4.154, 0.0], [2.077, 8.308, 0.0], [-2.077, 4.154, 0.0], [-2.077, 8.308, 0.0], [-2.077, 10.385, 1.597], [-6.231, 6.231, 1.597], [2.077, 6.231, 1.597], [-2.077, 2.077, 1.597], [-2.077, 6.231, 1.597], [-4.154, 2.077, 3.195], [-4.154, 6.231, 3.195], [-4.154, 10.385, 3.195], [0.0, 2.077, 3.195], [0.0, 6.231, 3.195], [-4.154, 4.154, 4.557], [-4.154, 8.308, 4.557], [0.0, 0.0, 4.557], [0.0, 4.154, 4.557], [0.0, 8.308, 4.557], [-6.216, 4.164, 5.933], [2.095, 4.135, 5.911], [2.078, 8.291, 5.93], [-2.098, 4.171, 5.945], [-2.088, 8.295, 5.941], [2.187, 6.192, 7.499], [-2.195, 2.073, 7.497], [-2.059, 10.387, 7.506], [-6.115, 6.248, 7.533], [-2.175, 6.236, 7.581], [-0.021, 2.028, 9.0], [0.062, 6.158, 9.047], [-0.054, 10.337, 9.176], [-4.091, 10.449, 9.195], [-4.175, 6.302, 9.312], [-0.04, 4.072, 10.24], [0.03, 8.211, 10.398], [-0.156, 0.084, 10.509], [-3.861, 8.413, 10.601], [-4.582, 4.13, 10.728], [-1.818, 7.784, 11.929], [1.932, 8.525, 11.989], [-6.778, 4.559, 12.292], [-2.818, 2.799, 12.421], [-0.409, 3.838, 12.594], [-5.236, 9.026, 12.586], [-2.194, 5.472, 13.53], [-6.186, 6.834, 13.662], [0.997, 6.062, 13.64], [-4.007, 11.096, 13.785], [-0.157, 8.998, 13.846], [-0.761, 1.541, 13.905], [-4.993, 3.749, 13.987], [-3.167, 8.198, 14.093], [-2.909, 2.727, 15.396], [-4.094, 5.924, 15.533], [0.079, 3.843, 15.565], [-5.311, 9.104, 15.589], [2.107, 7.924, 15.588], [-0.968, 6.986, 15.648], [-7.087, 4.821, 15.674], [-2.0, 10.148, 15.717], [-2.012, 4.852, 17.192], [-0.951, 1.735, 17.192], [-6.162, 6.959, 17.21], [-5.011, 3.844, 17.275], [0.105, 9.072, 17.244], [1.045, 5.908, 17.278], [-4.125, 11.096, 17.236], [-3.097, 8.022, 17.227], [-0.999, 6.978, 18.874], [0.05, 3.796, 18.915], [-5.168, 9.032, 18.914], [-4.062, 5.942, 18.869], [-2.977, 2.79, 18.917], [2.14, 7.991, 18.909], [-7.198, 4.863, 18.889], [-2.003, 10.094, 18.872], [-1.995, 4.891, 20.546], [-0.962, 1.721, 20.578], [-6.17, 6.924, 20.535], [-5.093, 3.844, 20.542], [0.074, 9.052, 20.558], [1.072, 5.911, 20.548], [-4.09, 11.101, 20.551], [-3.041, 8.03, 20.533], [-0.983, 6.981, 22.198], [0.072, 3.811, 22.208], [-5.154, 8.991, 22.172], [-4.064, 5.962, 22.16], [-3.013, 2.837, 22.247], [2.117, 7.944, 22.239], [-7.185, 4.854, 22.219], [-2.006, 10.091, 22.208], [-1.976, 4.933, 23.874], [-0.975, 1.732, 23.854], [-6.165, 6.94, 23.882], [-5.074, 3.896, 23.832], [0.08, 9.047, 23.851], [1.072, 5.859, 23.876], [-4.122, 11.048, 23.832], [-3.04, 8.007, 23.876]]}, "structure_relaxed_in_r2scan": {"lattice_angstrom": [[4.154, 8.308, 0.0], [-8.308, 4.154, 0.0], [1.623, -2.92, 41.046]], "species": ["Ag", "Ag", "Ag", "Ag", "Ag", "Ag", "Ag", "Ag", "Mg", "Mg", "Mg", "Mg", "Mg", "Mg", "Mg", "Mg", "As", "As", "As", "As", "As", "Mg", "In", "In", "In", "In", "In", "As", "As", "As", "As", "As", "Ga", "Ga", "Ga", "Ga", "Ga", "As", "As", "As", "As", "As", "In", "In", "In", "In", "In", "As", "As", "As", "As", "As", "Ga", "Ga", "Ga", "Ga", "Ga", "As", "As", "As", "As", "As", "In", "In", "In", "In", "In", "As", "As", "As", "As", "As", "Ga", "Ga", "Ga", "Ga", "Ga", "As", "As", "As", "As", "As", "In", "In", "In", "In", "In", "As", "As", "As", "As", "As", "Ga", "Ga", "Ga", "Ga", "Mg", "As", "As", "As", "Ga", "As", "As", "Mg", "Mg", "Mg", "Mg", "Mg", "Mg", "Mg", "Mg", "Ag", "Ag", "Ag", "Ag", "Ag", "Ag", "Ag", "Ag", "Mg", "Mg", "Mg", "Mg", "Mg", "Mg", "Mg", "Mg", "Ag", "Ag", "Ag", "Ag", "Ag", "Ag", "Ag", "Ag", "Mg", "Mg", "Mg", "Mg", "Mg", "Mg", "Mg", "Mg", "Ag", "Ag", "Ag", "Ag", "Ag", "Ag", "Ag", "Ag", "Mg", "Mg", "Mg", "Mg", "Mg", "Mg", "Mg", "Mg"], "cartesian_positions_angstrom": [[-7.825, 4.747, -15.647], [-0.455, 3.597, -15.641], [-4.628, 5.885, -15.549], [-3.665, 2.462, -15.549], [-1.512, 6.756, -15.481], [-2.644, 9.895, -15.476], [-5.674, 8.974, -15.548], [1.532, 7.668, -15.534], [-5.596, 3.676, -14.082], [-2.692, 4.662, -14.078], [-6.744, 6.615, -13.913], [-3.808, 7.872, -13.689], [-1.55, 1.742, -13.911], [-0.35, 8.783, -13.695], [-4.477, 11.181, -13.625], [0.356, 5.472, -13.642], [1.886, 8.201, -12.143], [-6.039, 8.434, -12.118], [-2.074, 8.317, -11.857], [-1.723, 4.141, -11.742], [-6.586, 4.185, -11.755], [-4.155, 4.163, -10.859], [-6.359, 6.467, -10.338], [-1.954, 1.853, -10.342], [2.076, 6.242, -10.328], [-2.238, 10.298, -10.23], [-1.919, 6.335, -10.228], [-4.167, 6.219, -8.751], [-4.143, 2.103, -8.754], [-0.002, 2.08, -8.606], [0.079, 6.243, -8.596], [-4.234, 10.389, -8.596], [-4.151, 4.16, -7.325], [-4.177, 8.292, -7.294], [0.025, 0.005, -7.257], [-0.022, 4.158, -7.26], [0.024, 8.336, -7.293], [-6.206, 4.148, -5.923], [2.069, 4.138, -5.916], [2.086, 8.326, -5.915], [-2.099, 4.163, -5.923], [-2.076, 8.31, -5.947], [-2.077, 10.385, -4.323], [-6.231, 6.231, -4.323], [2.077, 6.231, -4.323], [-2.077, 2.077, -4.323], [-2.077, 6.231, -4.323], [-4.154, 2.077, -2.726], [-4.154, 6.231, -2.726], [-4.154, 10.385, -2.726], [0.0, 2.077, -2.726], [0.0, 6.231, -2.726], [-4.154, 4.154, -1.363], [-4.154, 8.308, -1.363], [0.0, 0.0, -1.363], [0.0, 4.154, -1.363], [0.0, 8.308, -1.363], [-6.231, 4.154, 0.0], [2.077, 4.154, 0.0], [2.077, 8.308, 0.0], [-2.077, 4.154, 0.0], [-2.077, 8.308, 0.0], [-2.077, 10.385, 1.597], [-6.231, 6.231, 1.597], [2.077, 6.231, 1.597], [-2.077, 2.077, 1.597], [-2.077, 6.231, 1.597], [-4.154, 2.077, 3.195], [-4.154, 6.231, 3.195], [-4.154, 10.385, 3.195], [0.0, 2.077, 3.195], [0.0, 6.231, 3.195], [-4.154, 4.154, 4.557], [-4.154, 8.308, 4.557], [0.0, 0.0, 4.557], [0.0, 4.154, 4.557], [0.0, 8.308, 4.557], [-6.223, 4.163, 5.92], [2.09, 4.13, 5.9], [2.077, 8.291, 5.922], [-2.096, 4.176, 5.932], [-2.092, 8.281, 5.924], [2.175, 6.185, 7.503], [-2.199, 2.077, 7.497], [-2.074, 10.376, 7.499], [-6.127, 6.241, 7.543], [-2.174, 6.232, 7.595], [-0.032, 2.04, 8.994], [0.057, 6.15, 9.049], [-0.069, 10.326, 9.143], [-4.106, 10.452, 9.179], [-4.184, 6.305, 9.299], [-0.056, 4.067, 10.293], [0.025, 8.214, 10.391], [-0.154, 0.091, 10.499], [-3.865, 8.422, 10.609], [-4.54, 4.105, 10.73], [-1.834, 7.796, 11.883], [1.942, 8.554, 11.938], [-6.757, 4.557, 12.23], [-2.79, 2.812, 12.438], [-0.392, 3.838, 12.664], [-5.225, 9.046, 12.611], [-2.237, 5.505, 13.42], [-6.143, 6.805, 13.62], [0.997, 6.108, 13.59], [-3.938, 11.088, 13.766], [-0.168, 9.018, 13.819], [-0.767, 1.519, 13.91], [-4.973, 3.776, 13.962], [-3.158, 8.195, 14.096], [-2.922, 2.698, 15.416], [-4.065, 5.915, 15.506], [0.121, 3.83, 15.606], [-5.29, 9.128, 15.625], [2.095, 7.905, 15.603], [-0.911, 6.972, 15.623], [-7.1, 4.838, 15.699], [-1.986, 10.153, 15.71], [-2.01, 4.857, 17.186], [-0.962, 1.735, 17.22], [-6.12, 6.951, 17.229], [-4.995, 3.849, 17.275], [0.105, 9.069, 17.256], [1.055, 5.905, 17.312], [-4.116, 11.103, 17.249], [-3.074, 8.006, 17.228], [-1.005, 6.989, 18.861], [0.072, 3.789, 18.923], [-5.158, 9.027, 18.924], [-4.038, 5.938, 18.867], [-2.976, 2.804, 18.919], [2.139, 7.988, 18.912], [-7.181, 4.856, 18.879], [-2.0, 10.092, 18.862], [-1.98, 4.896, 20.545], [-0.961, 1.723, 20.575], [-6.151, 6.915, 20.53], [-5.084, 3.85, 20.539], [0.073, 9.057, 20.563], [1.071, 5.923, 20.556], [-4.09, 11.1, 20.55], [-3.031, 8.028, 20.532], [-0.973, 6.988, 22.206], [0.084, 3.814, 22.201], [-5.156, 9.001, 22.161], [-4.05, 5.963, 22.159], [-3.005, 2.822, 22.241], [2.118, 7.968, 22.237], [-7.187, 4.841, 22.22], [-1.999, 10.108, 22.201], [-1.963, 4.924, 23.846], [-0.973, 1.74, 23.851], [-6.166, 6.932, 23.835], [-5.049, 3.893, 23.811], [0.083, 9.062, 23.839], [1.07, 5.88, 23.858], [-4.143, 11.058, 23.82], [-3.032, 8.03, 23.83]]}}, {"contact_face": "(110)", "contact_strains_percent": [-0.6, -6.2], "area_angstrom2": 86.3, "formula": "Ag29As45Ga20In20Mg38", "electron_barrier_eV": -0.24, "hole_barrier_eV": 0.76, "interface_energy_J_per_m2": 0.35, "rough_electron_barriers_at_the_semiconductors_upper_and_lower_faces_from_the_field_in_its_middle_eV": [-0.35, -0.13], "k_mesh": [4, 4, 1], "largest_force_eV_per_angstrom": 0.044, "relaxation_settled": true, "thickest_mixed_layer_angstrom": 2.8, "contact_atoms": 67, "contact_atoms_over_3.6_angstrom_from_the_semiconductors": 45, "structure_from_the_learned_potential": {"lattice_angstrom": [[4.154, 8.308, 0.0], [-8.308, 4.154, 0.0], [0.632, 3.718, 39.422]], "species": ["Mg", "Mg", "Mg", "Mg", "Ag", "Ag", "Mg", "Ag", "Ag", "Mg", "Ag", "Ag", "Mg", "Ag", "Mg", "Mg", "Mg", "Mg", "Mg", "Mg", "As", "As", "As", "As", "As", "In", "In", "In", "In", "In", "As", "As", "As", "As", "As", "Ga", "Ga", "Ga", "Ga", "Ga", "As", "As", "As", "As", "As", "In", "In", "In", "In", "In", "As", "As", "As", "As", "As", "Ga", "Ga", "Ga", "Ga", "Ga", "As", "As", "As", "As", "As", "In", "In", "In", "In", "In", "As", "As", "As", "As", "As", "Ga", "Ga", "Ga", "Ga", "Ga", "As", "As", "As", "As", "As", "In", "In", "In", "In", "In", "As", "As", "As", "As", "As", "Ga", "Ga", "Ga", "Ga", "Mg", "Mg", "As", "As", "As", "As", "As", "Mg", "Ga", "Mg", "Mg", "Ag", "Mg", "Ag", "Ag", "Mg", "Ag", "Mg", "Ag", "Ag", "Mg", "Ag", "Ag", "Mg", "Ag", "Mg", "Mg", "Ag", "Mg", "Mg", "Ag", "Mg", "Ag", "Mg", "Ag", "Mg", "Ag", "Mg", "Ag", "Mg", "Ag", "Mg", "Ag", "Mg", "Ag", "Mg", "Ag", "Mg", "Ag", "Mg", "Ag", "Mg", "Ag"], "cartesian_positions_angstrom": [[-1.854, 2.134, -16.382], [-7.408, 4.883, -16.196], [0.167, 6.31, -16.076], [-4.657, 3.51, -16.118], [0.458, 3.449, -15.899], [2.595, 7.698, -15.956], [-5.448, 9.034, -15.886], [-3.089, 10.438, -15.849], [-4.885, 6.288, -15.766], [-2.481, 7.708, -15.843], [-2.2, 4.847, -15.73], [0.001, 9.144, -15.663], [-6.649, 6.404, -13.653], [-4.107, 8.273, -13.588], [-0.209, 4.607, -13.473], [-1.571, 10.224, -13.606], [-4.285, 11.685, -13.492], [-3.892, 5.127, -13.369], [-2.369, 2.076, -13.538], [0.137, 7.709, -13.291], [-6.19, 4.178, -12.153], [2.048, 4.279, -12.042], [-2.075, 8.231, -11.939], [2.186, 8.325, -11.854], [-2.101, 4.118, -11.815], [-6.242, 6.316, -10.349], [-2.071, 10.375, -10.312], [2.066, 6.224, -10.23], [-2.074, 6.238, -10.192], [-2.058, 2.053, -10.144], [-4.137, 10.397, -8.688], [-4.194, 6.234, -8.688], [-0.032, 10.394, -8.656], [0.058, 2.077, -8.651], [0.008, 6.234, -8.633], [-4.164, 4.165, -7.291], [-4.151, 8.313, -7.308], [0.017, -0.001, -7.287], [0.016, 4.15, -7.269], [-0.008, 8.323, -7.269], [-6.226, 4.152, -5.922], [2.094, 4.158, -5.928], [2.086, 8.311, -5.936], [-2.078, 4.154, -5.937], [-2.086, 8.305, -5.929], [-2.077, 10.385, -4.323], [-6.231, 6.231, -4.323], [2.077, 6.231, -4.323], [-2.077, 2.077, -4.323], [-2.077, 6.231, -4.323], [-4.154, 2.077, -2.726], [-4.154, 6.231, -2.726], [-4.154, 10.385, -2.726], [0.0, 2.077, -2.726], [0.0, 6.231, -2.726], [-4.154, 4.154, -1.363], [-4.154, 8.308, -1.363], [0.0, 0.0, -1.363], [0.0, 4.154, -1.363], [0.0, 8.308, -1.363], [-6.231, 4.154, 0.0], [2.077, 4.154, 0.0], [2.077, 8.308, 0.0], [-2.077, 4.154, 0.0], [-2.077, 8.308, 0.0], [-2.077, 10.385, 1.597], [-6.231, 6.231, 1.597], [2.077, 6.231, 1.597], [-2.077, 2.077, 1.597], [-2.077, 6.231, 1.597], [-4.154, 2.077, 3.195], [-4.154, 6.231, 3.195], [-4.154, 10.385, 3.195], [0.0, 2.077, 3.195], [0.0, 6.231, 3.195], [-4.154, 4.154, 4.557], [-4.154, 8.308, 4.557], [0.0, 0.0, 4.557], [0.0, 4.154, 4.557], [0.0, 8.308, 4.557], [-6.222, 4.139, 5.925], [2.074, 4.131, 5.952], [2.07, 8.314, 5.945], [-2.072, 4.152, 5.937], [-2.08, 8.303, 5.927], [-2.117, 10.375, 7.505], [-2.028, 6.234, 7.508], [2.071, 6.222, 7.515], [-6.282, 6.193, 7.526], [-2.044, 2.088, 7.536], [-4.185, 2.139, 9.083], [0.001, 2.032, 9.152], [-4.175, 10.372, 9.142], [-4.142, 6.29, 9.186], [0.03, 6.257, 9.236], [4.059, 8.291, 10.464], [0.063, 8.44, 10.474], [-4.327, 4.134, 10.51], [-4.046, 8.424, 10.606], [0.247, 4.004, 10.761], [-2.035, 6.161, 10.848], [-6.378, 4.214, 11.93], [-2.231, 3.873, 11.974], [2.016, 8.243, 11.962], [-1.909, 8.415, 12.086], [-5.837, 8.332, 12.306], [1.176, 6.24, 13.415], [-6.262, 6.141, 13.597], [-2.912, 1.85, 13.653], [-1.947, 10.617, 13.681], [-1.496, 5.892, 13.779], [-0.272, 0.385, 13.805], [-0.276, 3.317, 13.876], [-3.999, 4.502, 13.92], [-3.755, 7.396, 13.852], [-4.567, 9.978, 14.213], [-0.229, 7.948, 16.026], [-4.602, 2.407, 15.966], [0.232, 5.222, 15.964], [-2.21, 3.837, 16.166], [-7.484, 3.648, 16.16], [-1.908, 1.063, 16.191], [-5.108, 5.173, 16.256], [-5.42, 7.986, 16.142], [0.524, 2.346, 16.278], [-2.93, 9.292, 16.392], [-2.667, 6.555, 16.258], [2.528, 6.637, 16.466], [-3.319, 1.73, 18.541], [-0.892, 3.096, 18.651], [-1.189, 5.873, 18.472], [1.18, 7.296, 18.755], [-6.056, 3.11, 18.558], [-3.64, 4.515, 18.621], [-4.029, 7.281, 18.527], [-1.569, 8.623, 18.729], [-0.51, 0.338, 18.638], [-6.405, 5.886, 18.711], [1.534, 4.501, 18.481], [-4.318, 10.052, 18.803], [-0.206, 7.957, 21.102], [-1.938, 1.02, 21.017], [-2.302, 3.787, 21.048], [0.182, 5.176, 20.805], [-2.942, 9.318, 21.195], [-4.721, 2.406, 20.926], [-5.042, 5.16, 21.17], [-2.661, 6.554, 20.811], [2.591, 6.558, 21.16], [-7.45, 3.783, 21.107], [0.48, 2.399, 21.06], [-5.38, 7.938, 20.862]]}, "structure_relaxed_in_r2scan": {"lattice_angstrom": [[4.154, 8.308, 0.0], [-8.308, 4.154, 0.0], [0.597, 3.687, 39.396]], "species": ["Mg", "Mg", "Mg", "Mg", "Ag", "Ag", "Mg", "Ag", "Ag", "Mg", "Ag", "Ag", "Mg", "Ag", "Mg", "Mg", "Mg", "Mg", "Mg", "Mg", "As", "As", "As", "As", "As", "In", "In", "In", "In", "In", "As", "As", "As", "As", "As", "Ga", "Ga", "Ga", "Ga", "Ga", "As", "As", "As", "As", "As", "In", "In", "In", "In", "In", "As", "As", "As", "As", "As", "Ga", "Ga", "Ga", "Ga", "Ga", "As", "As", "As", "As", "As", "In", "In", "In", "In", "In", "As", "As", "As", "As", "As", "Ga", "Ga", "Ga", "Ga", "Ga", "As", "As", "As", "As", "As", "In", "In", "In", "In", "In", "As", "As", "As", "As", "As", "Ga", "Ga", "Ga", "Ga", "Mg", "Mg", "As", "As", "As", "As", "As", "Mg", "Ga", "Mg", "Mg", "Ag", "Mg", "Ag", "Ag", "Mg", "Ag", "Mg", "Ag", "Ag", "Mg", "Ag", "Ag", "Mg", "Ag", "Mg", "Mg", "Ag", "Mg", "Mg", "Ag", "Mg", "Ag", "Mg", "Ag", "Mg", "Ag", "Mg", "Ag", "Mg", "Ag", "Mg", "Ag", "Mg", "Ag", "Mg", "Ag", "Mg", "Ag", "Mg", "Ag", "Mg", "Ag"], "cartesian_positions_angstrom": [[-1.833, 2.136, -16.373], [-7.38, 4.886, -16.217], [0.182, 6.314, -16.045], [-4.649, 3.51, -16.14], [0.468, 3.452, -15.886], [2.604, 7.697, -15.973], [-5.437, 9.029, -15.896], [-3.096, 10.435, -15.836], [-4.872, 6.288, -15.739], [-2.481, 7.714, -15.85], [-2.191, 4.859, -15.746], [0.01, 9.145, -15.676], [-6.665, 6.372, -13.652], [-4.098, 8.276, -13.595], [-0.181, 4.597, -13.44], [-1.571, 10.233, -13.61], [-4.276, 11.744, -13.505], [-3.918, 5.071, -13.373], [-2.347, 2.076, -13.553], [0.098, 7.723, -13.28], [-6.196, 4.167, -12.106], [2.077, 4.236, -12.009], [-2.089, 8.261, -11.9], [2.173, 8.314, -11.846], [-2.103, 4.123, -11.8], [-6.247, 6.295, -10.345], [-2.071, 10.383, -10.303], [2.06, 6.208, -10.252], [-2.072, 6.245, -10.21], [-2.066, 2.048, -10.169], [-4.143, 10.39, -8.673], [-4.193, 6.232, -8.672], [-0.027, 10.392, -8.637], [0.044, 2.071, -8.639], [0.007, 6.228, -8.62], [-4.161, 4.165, -7.293], [-4.154, 8.31, -7.309], [0.008, -0.009, -7.293], [0.011, 4.146, -7.275], [-0.008, 8.316, -7.276], [-6.231, 4.152, -5.915], [2.089, 4.156, -5.917], [2.08, 8.311, -5.923], [-2.079, 4.154, -5.925], [-2.086, 8.306, -5.92], [-2.077, 10.385, -4.323], [-6.231, 6.231, -4.323], [2.077, 6.231, -4.323], [-2.077, 2.077, -4.323], [-2.077, 6.231, -4.323], [-4.154, 2.077, -2.726], [-4.154, 6.231, -2.726], [-4.154, 10.385, -2.726], [0.0, 2.077, -2.726], [0.0, 6.231, -2.726], [-4.154, 4.154, -1.363], [-4.154, 8.308, -1.363], [0.0, 0.0, -1.363], [0.0, 4.154, -1.363], [0.0, 8.308, -1.363], [-6.231, 4.154, 0.0], [2.077, 4.154, 0.0], [2.077, 8.308, 0.0], [-2.077, 4.154, 0.0], [-2.077, 8.308, 0.0], [-2.077, 10.385, 1.597], [-6.231, 6.231, 1.597], [2.077, 6.231, 1.597], [-2.077, 2.077, 1.597], [-2.077, 6.231, 1.597], [-4.154, 2.077, 3.195], [-4.154, 6.231, 3.195], [-4.154, 10.385, 3.195], [0.0, 2.077, 3.195], [0.0, 6.231, 3.195], [-4.154, 4.154, 4.557], [-4.154, 8.308, 4.557], [0.0, 0.0, 4.557], [0.0, 4.154, 4.557], [0.0, 8.308, 4.557], [-6.223, 4.143, 5.91], [2.073, 4.136, 5.933], [2.071, 8.316, 5.928], [-2.071, 4.155, 5.921], [-2.081, 8.303, 5.913], [-2.117, 10.376, 7.508], [-2.035, 6.235, 7.517], [2.078, 6.226, 7.514], [-6.284, 6.197, 7.527], [-2.041, 2.091, 7.538], [-4.18, 2.14, 9.062], [0.003, 2.036, 9.146], [-4.175, 10.39, 9.131], [-4.15, 6.289, 9.155], [0.033, 6.265, 9.204], [4.062, 8.303, 10.484], [0.067, 8.442, 10.462], [-4.308, 4.132, 10.509], [-4.057, 8.423, 10.588], [0.245, 4.025, 10.767], [-2.044, 6.168, 10.857], [-6.357, 4.21, 11.917], [-2.224, 3.87, 11.932], [2.021, 8.262, 11.944], [-1.931, 8.447, 12.015], [-5.842, 8.332, 12.284], [1.205, 6.261, 13.447], [-6.242, 6.132, 13.598], [-2.894, 1.874, 13.67], [-1.922, 10.607, 13.683], [-1.47, 5.88, 13.781], [-0.278, 0.374, 13.855], [-0.269, 3.289, 13.895], [-3.99, 4.494, 13.922], [-3.734, 7.39, 13.848], [-4.531, 9.979, 14.239], [-0.221, 7.954, 16.099], [-4.598, 2.422, 15.984], [0.235, 5.224, 15.964], [-2.202, 3.841, 16.175], [-7.481, 3.671, 16.229], [-1.915, 1.058, 16.215], [-5.103, 5.18, 16.247], [-5.415, 8.003, 16.154], [0.523, 2.353, 16.291], [-2.911, 9.31, 16.405], [-2.658, 6.568, 16.26], [2.527, 6.65, 16.485], [-3.329, 1.726, 18.555], [-0.91, 3.1, 18.666], [-1.188, 5.872, 18.472], [1.165, 7.296, 18.761], [-6.054, 3.1, 18.581], [-3.639, 4.513, 18.593], [-4.024, 7.28, 18.515], [-1.573, 8.616, 18.74], [-0.528, 0.336, 18.653], [-6.402, 5.873, 18.668], [1.516, 4.504, 18.475], [-4.315, 10.047, 18.78], [-0.214, 7.948, 21.102], [-1.94, 1.022, 21.026], [-2.331, 3.776, 21.039], [0.18, 5.16, 20.801], [-2.961, 9.316, 21.188], [-4.743, 2.394, 20.963], [-5.069, 5.149, 21.164], [-2.678, 6.54, 20.814], [2.581, 6.549, 21.161], [-7.466, 3.771, 21.092], [0.485, 2.381, 21.045], [-5.383, 7.938, 20.812]]}}], "notes_on_the_results": {"notes": ["in cells 1 and 2 the two interfaces together are rich in the semiconductor's anions, as the search could choose among a face's endings and add atoms; a real contact with fewer to draw on could have another barrier", "at electron barriers under 0.17 eV the Fermi level is inside r²SCAN's own conduction band, whose electrons may hold the barrier up", "in all of its cells the two crystals have mixed, so the interface isn't abrupt: the barrier there is that of the mixed layer found, and not of the contact's own crystal and face, and the interface energy includes the heat of that reaction, as far as this thin cell and short search let it go", "the search could add or remove atoms at the chemical potentials given, as if from a reservoir, and the interface energy includes what that gained; had the two crystals been their only source, with pure elements left over or the alloy's proportions shifted, the same cells would give 0.71 J/m², or less if those elements reacted in turn", "along (001) this ordered alloy is a stack of pure planes, and the search tried only three of each face's four endings, so which parent compound's layer meets the contact, and a surplus of up to a plane, may come from that limit or from only a slight preference", "the calculated gap is 0.2 to 0.4 eV narrower than the measured one"]}, "run_times": ["structure search with the learned potential PET-MAD, 3 runs (152 to 162 atoms): 694 to 925 s each on 16 vCPUs (AMD EPYC).", "r²SCAN relaxation in our DFT code, 2 runs (152 to 159 atoms): 299 to 345 s each on 16 vCPUs (AMD EPYC).", "r²SCAN single point in our DFT code (159 atoms): 708 s on 60 vCPUs (AMD EPYC).", "r²SCAN single point in our DFT code (152 atoms): 186 s on 60 vCPUs (AMD EPYC)."]}